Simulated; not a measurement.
{"title": "The residual resistivity of Cu (fcc) with P on sites of Cu, 2.9 for each 100 of all its sites", "composition, at.%": {"Cu": 97.1, "P": 2.9}, "the perfect crystal": "Cu (fcc), Fm-3m (225)", "series": ["The residual resistivity of Cu (fcc) with P on sites of Cu", "The residual resistivity of Cu (fcc) with defects, about 3 for each 100 of all the crystal's sites", "The residual resistivity of metals with P on sites of the host, about 3 for each 100 of all the crystal's sites"], "method": "The Kubo–Greenwood formula, summed by our own script on the levels and velocities of plane-wave PAW DFT in VASP 6.6.1, in r²SCAN, PBEsol and LDA, all on structures that PBEsol relaxed at 400 eV on 2×2×2 k-points. Each method has one self-consistent run on each cell, on 8 other inequivalent k-points, at 400 eV, with a Gaussian smearing of 0.1 eV and the PBE PAW datasets P and Cu. The runs have no spin, and no moments were tried. A periodic cell conducts perfectly by itself, so each one's conductivity, as a mean over directions, was summed with an added scattering rate η of 0.1 to 0.5 eV (a Lorentzian's half width), and fitted to 1/(ρ + aη) + cη. The result is the cells' mean ρ, and the extrapolation is our own. The atoms are at rest, so it leaves out phonons, as well as grain boundaries, surfaces, spin–orbit coupling and localisation beyond the cell.", "structures found by": "Three supercells of different shapes each had 208 Cu sites. In each, 6 random Cu atoms were replaced by P. Each cell was shaken and relaxed on the learned potential PET-MAD, and PBEsol then relaxed its atoms and its cell. The disorder is frozen in, and wasn't annealed. We didn't calculate whether the crystal would hold so much, or would hold it in this form, so a real film may instead have other defects, clusters or a second phase.", "our tests": "We compared about 680 of our results with about 3 defects for each 100 sites, in PBEsol, with the dilute limit by another method and program, which they needn't match exactly. In hosts with ample carriers, about 530 defects with no spin gave a median of 0.99 times that limit, with four fifths between 0.78 and 1.22 times, and all between 0.3 and 2.5. Another 70 weak scatterers, whose limit is under 5 µΩ·cm, gave 0.8 to 2.3 times, and 34 that were run with spin 0.2 to 1.9. In semimetals and other hosts with few carriers, 46 gave 0.1 to 3.3 times. That leaves out the cases that we call unresolved and ten whose guests lay in another place, and no larger amount was compared. The functionals share these errors, so their spread is no bound on them.", "lab check": "This method narrowly passed its lab check on crystals. r²SCAN (or PBEsol, for three with moments) was off by a factor of 1.32 on average, where our limit for passing is 1.35, against the measured residual resistivities of 21 crystals with 2 to 26% of vacancies or solutes. It gave 0.6 to 1.3 times the measured value, but 3.5 times for one nitride whose perfect crystal is unstable. It put in the right order all ten pairs that differ only in amount, and whose measured values differ by over 20%. None had interstitials or exchanged atoms, and none was of NiAl, TiN, Ru, Mo, Rh or Ir.", "results": {"r²SCAN": {"the residual resistivity, in µΩ·cm": 16.7, "the same from each cell alone, µΩ·cm": [19.8, 16.0, 14.3], "the same from η of 0.2 to 0.6 eV, µΩ·cm": 17.8, "the same for the perfect crystal, which should give zero, µΩ·cm": 0.0, "states at the Fermi level, per eV and atom": 0.28, "the perfect crystal's states there": 0.29}, "PBEsol": {"the residual resistivity, in µΩ·cm": 16.2, "the same from each cell alone, µΩ·cm": [18.9, 15.8, 13.8], "the same from η of 0.2 to 0.6 eV, µΩ·cm": 17.2, "the same for the perfect crystal, which should give zero, µΩ·cm": 0.0, "states at the Fermi level, per eV and atom": 0.29, "the perfect crystal's states there": 0.31}, "LDA": {"the residual resistivity, in µΩ·cm": 16.2, "the same from each cell alone, µΩ·cm": [18.8, 15.7, 13.9], "the same from η of 0.2 to 0.6 eV, µΩ·cm": 17.2, "the same for the perfect crystal, which should give zero, µΩ·cm": 0.0, "states at the Fermi level, per eV and atom": 0.29, "the perfect crystal's states there": 0.31}}, "the methods' range, as % of their mean": 3, "the resistivity over the number of defects for each 100 of all the sites, µΩ·cm": {"r²SCAN": 5.8, "PBEsol": 5.6, "LDA": 5.6}, "each element's rough share of the states at the Fermi level within the atoms' spheres, in r²SCAN, %": {"Cu": 98, "P": 2}, "the relaxed cells, in PBEsol": {"density, g/cm³": 9.17, "the perfect crystal's density, g/cm³": 9.37, "swelling over the perfect crystal with as many sites, % by volume (unsure by 0.5 points or more)": 0.6, "the largest principal strain of any cell against the perfect crystal, at equal volumes, % (unsure by up to 2 points)": 0.8, "rms move of the atoms from their sites, Å": 0.03, "shortest and typical distance from an atom of the first element to the nearest of the second, Å": {"P–P": [2.93, 3.97], "P–Cu": [2.34, 2.46], "Cu–Cu": [2.46, 2.51]}}, "the first cell": {"vectors, Å": [[3.571, -8.927, 8.893], [3.566, -7.147, -10.676], [12.495, 5.36, 0.005]], "atoms, Å": [["P", 14.27, -0.03, -3.57], ["P", 10.72, -7.13, 7.12], ["P", 3.55, -1.97, -1.92], ["P", 10.72, 1.8, 1.77], ["P", 3.56, 0.37, -0.01], ["P", 3.59, -1.94, 1.92], ["Cu", 16.06, -3.56, -8.91], ["Cu", 16.06, -5.36, -7.13], ["Cu", 16.06, -7.15, -5.34], ["Cu", 14.29, -10.67, -3.57], ["Cu", 16.07, -8.92, -3.56], ["Cu", 17.85, -7.14, -3.56], ["Cu", 14.3, -12.47, -1.78], ["Cu", 16.07, -10.7, -1.78], ["Cu", 17.86, -8.92, -1.78], ["Cu", 10.67, -5.36, -8.87], ["Cu", 12.49, -3.58, -8.89], ["Cu", 14.27, -1.76, -8.9], ["Cu", 8.93, -8.93, -7.12], ["Cu", 10.69, -7.15, -7.13], ["Cu", 12.49, -5.36, -7.12], ["Cu", 14.28, -3.57, -7.12], ["Cu", 8.93, -10.71, -5.34], ["Cu", 10.7, -8.93, -5.35], ["Cu", 12.48, -7.14, -5.35], ["Cu", 14.28, -5.37, -5.32], ["Cu", 16.06, -3.58, -5.35], ["Cu", 8.9, -12.47, -3.57], ["Cu", 10.71, -10.71, -3.56], ["Cu", 12.49, -8.92, -3.57], ["Cu", 14.27, -7.15, -3.56], ["Cu", 16.06, -5.37, -3.55], ["Cu", 8.88, -14.22, -1.78], ["Cu", 10.71, -12.44, -1.78], ["Cu", 12.51, -10.69, -1.78], ["Cu", 14.28, -8.92, -1.77], ["Cu", 16.07, -7.14, -1.78], ["Cu", 14.29, -10.7, 0.01], ["Cu", 16.06, -8.92, 0.0], ["Cu", 17.85, -7.14, 0.0], ["Cu", 5.41, -7.16, -8.93], ["Cu", 7.15, -5.28, -8.87], ["Cu", 8.94, -3.54, -8.88], ["Cu", 5.35, -8.94, -7.12], ["Cu", 7.14, -7.16, -7.1], ["Cu", 8.91, -5.36, -7.11], ["Cu", 10.71, -3.57, -7.1], ["Cu", 12.49, -1.79, -7.11], ["Cu", 14.28, 0.0, -7.14], ["Cu", 5.34, -10.72, -5.34], ["Cu", 7.14, -8.93, -5.31], ["Cu", 8.93, -7.15, -5.33], ["Cu", 10.71, -5.36, -5.34], ["Cu", 12.5, -3.57, -5.34], ["Cu", 14.28, -1.8, -5.35], ["Cu", 7.12, -10.71, -3.56], ["Cu", 8.93, -8.93, -3.55], ["Cu", 10.71, -7.14, -3.56], ["Cu", 12.48, -5.37, -3.56], ["Cu", 14.28, -3.6, -3.56], ["Cu", 7.12, -12.48, -1.78], ["Cu", 8.92, -10.7, -1.78], ["Cu", 10.71, -8.93, -1.77], ["Cu", 12.49, -7.14, -1.77], ["Cu", 14.27, -5.36, -1.77], ["Cu", 16.06, -3.58, -1.78], ["Cu", 7.15, -14.29, 0.0], ["Cu", 8.92, -12.47, 0.01], ["Cu", 10.71, -10.7, 0.01], ["Cu", 12.5, -8.93, 0.01], ["Cu", 14.28, -7.14, 0.01], ["Cu", 16.06, -5.36, 0.01], ["Cu", 12.5, -10.7, 1.8], ["Cu", 14.28, -8.93, 1.79], ["Cu", 16.06, -7.14, 1.79], ["Cu", 3.59, -7.15, -7.14], ["Cu", 5.36, -5.37, -7.12], ["Cu", 7.14, -3.55, -7.1], ["Cu", 5.35, -7.15, -5.34], ["Cu", 7.14, -5.37, -5.34], ["Cu", 8.93, -3.57, -5.33], ["Cu", 10.71, -1.78, -5.33], ["Cu", 12.5, 0.0, -5.33], ["Cu", 5.34, -8.93, -3.56], ["Cu", 7.15, -7.15, -3.56], ["Cu", 8.93, -5.36, -3.56], ["Cu", 10.71, -3.56, -3.56], ["Cu", 12.5, -1.79, -3.56], ["Cu", 5.35, -10.71, -1.78], ["Cu", 7.14, -8.93, -1.78], ["Cu", 8.92, -7.14, -1.78], ["Cu", 10.71, -5.36, -1.78], ["Cu", 12.49, -3.58, -1.78], ["Cu", 14.27, -1.81, -1.78], ["Cu", 7.13, -10.7, 0.01], ["Cu", 8.93, -8.93, 0.0], ["Cu", 10.71, -7.14, 0.0], ["Cu", 12.49, -5.36, 0.0], ["Cu", 14.27, -3.57, 0.0], ["Cu", 7.14, -12.51, 1.77], ["Cu", 8.93, -10.71, 1.79], ["Cu", 10.71, -8.93, 1.78], ["Cu", 12.5, -7.14, 1.79], ["Cu", 14.28, -5.35, 1.79], ["Cu", 16.06, -3.57, 1.79], ["Cu", 12.48, -8.92, 3.57], ["Cu", 14.28, -7.14, 3.57], ["Cu", 16.07, -5.35, 3.57], ["Cu", 3.57, -5.37, -5.35], ["Cu", 5.35, -3.58, -5.34], ["Cu", 7.13, -1.78, -5.31], ["Cu", 3.56, -7.15, -3.57], ["Cu", 5.38, -5.37, -3.56], ["Cu", 7.14, -3.58, -3.56], ["Cu", 8.91, -1.79, -3.54], ["Cu", 10.68, 0.0, -3.56], ["Cu", 12.51, 1.79, -3.56], ["Cu", 5.36, -7.16, -1.79], ["Cu", 7.14, -5.36, -1.78], ["Cu", 8.92, -3.58, -1.78], ["Cu", 10.71, -1.78, -1.78], ["Cu", 12.5, -0.01, -1.78], ["Cu", 5.35, -8.93, 0.01], ["Cu", 7.14, -7.15, 0.0], ["Cu", 8.92, -5.36, 0.0], ["Cu", 10.7, -3.58, 0.0], ["Cu", 12.48, -1.8, 0.0], ["Cu", 14.27, -0.03, 0.04], ["Cu", 5.34, -10.72, 1.78], ["Cu", 7.14, -8.93, 1.78], ["Cu", 8.92, -7.14, 1.78], ["Cu", 10.71, -5.36, 1.78], ["Cu", 12.49, -3.58, 1.79], ["Cu", 14.26, -1.8, 1.79], ["Cu", 7.13, -10.72, 3.53], ["Cu", 8.93, -8.93, 3.56], ["Cu", 10.7, -7.14, 3.54], ["Cu", 12.5, -5.36, 3.57], ["Cu", 14.29, -3.57, 3.57], ["Cu", 12.48, -7.14, 5.34], ["Cu", 14.28, -5.36, 5.34], ["Cu", 16.08, -3.57, 5.36], ["Cu", 17.85, -7.14, 3.54], ["Cu", 3.55, -3.63, -3.59], ["Cu", 5.34, -1.8, -3.55], ["Cu", 7.11, 0.0, -3.51], ["Cu", 3.56, -5.41, -1.78], ["Cu", 5.35, -3.61, -1.78], ["Cu", 7.13, -1.82, -1.76], ["Cu", 8.93, 0.0, -1.77], ["Cu", 10.74, 1.78, -1.8], ["Cu", 12.49, 3.58, -1.75], ["Cu", 3.56, -7.17, 0.0], ["Cu", 5.36, -5.39, 0.0], ["Cu", 7.12, -3.57, 0.01], ["Cu", 8.94, -1.79, 0.0], ["Cu", 10.72, 0.01, 0.0], ["Cu", 12.52, 1.79, 0.01], ["Cu", 5.36, -7.16, 1.79], ["Cu", 7.14, -5.37, 1.78], ["Cu", 8.91, -3.58, 1.78], ["Cu", 10.71, -1.82, 1.78], ["Cu", 12.48, 0.0, 1.79], ["Cu", 5.35, -8.93, 3.55], ["Cu", 7.15, -7.14, 3.57], ["Cu", 8.93, -5.36, 3.56], ["Cu", 10.71, -3.58, 3.56], ["Cu", 12.49, -1.79, 3.56], ["Cu", 14.27, -0.01, 3.56], ["Cu", 5.36, -10.69, 5.34], ["Cu", 7.14, -8.92, 5.32], ["Cu", 8.93, -7.14, 5.36], ["Cu", 10.71, -5.35, 5.34], ["Cu", 12.5, -3.57, 5.34], ["Cu", 14.28, -1.79, 5.35], ["Cu", 12.5, -5.35, 7.12], ["Cu", 14.27, -3.57, 7.13], ["Cu", 1.77, -3.6, -1.77], ["Cu", 5.27, -0.03, -1.74], ["Cu", 3.57, -3.63, -0.01], ["Cu", 5.25, -1.78, 0.0], ["Cu", 7.14, -0.01, -0.02], ["Cu", 8.91, 1.79, 0.0], ["Cu", 10.69, 3.56, 0.01], ["Cu", 3.58, -5.41, 1.79], ["Cu", 5.36, -3.59, 1.77], ["Cu", 7.15, -1.77, 1.75], ["Cu", 8.93, 0.01, 1.77], ["Cu", 3.57, -7.15, 3.57], ["Cu", 5.36, -5.37, 3.57], ["Cu", 7.14, -3.56, 3.54], ["Cu", 8.92, -1.78, 3.54], ["Cu", 10.71, 0.01, 3.55], ["Cu", 5.35, -7.14, 5.34], ["Cu", 7.15, -5.34, 5.33], ["Cu", 8.93, -3.55, 5.32], ["Cu", 10.71, -1.77, 5.32], ["Cu", 5.41, -8.93, 7.15], ["Cu", 7.12, -7.06, 7.08], ["Cu", 8.95, -5.31, 7.11], ["Cu", 1.89, -1.78, 0.0], ["Cu", 5.41, 1.86, -0.03], ["Cu", 1.81, -3.59, 1.78], ["Cu", 5.3, 0.0, 1.74], ["Cu", 3.58, -3.61, 3.59], ["Cu", 3.56, -5.36, 5.34], ["Cu", 3.57, -7.15, 7.12], ["Cu", 12.49, 5.35, 0.01]]}, "run_times": ["relaxations with the learned potential PET-MAD, and not DFT, 4 runs (208 atoms): 42 to 53 s each on 4 vCPUs (AMD EPYC).", "PBEsol relaxation, in VASP, 4 runs (208 atoms): 903 to 3,954 s each on 32 vCPUs (Intel Xeon).", "r²SCAN single point with optical matrix elements, in VASP, 6 runs (208 atoms): 2,275 to 5,027 s each on 32 vCPUs (AMD EPYC, Intel Xeon).", "PBEsol single point with optical matrix elements, in VASP, 6 runs (208 atoms): 1,870 to 3,479 s each on 32 vCPUs (AMD EPYC, Intel Xeon).", "LDA single point with optical matrix elements, in VASP, 6 runs (208 atoms): 2,152 to 3,464 s each on 32 vCPUs (AMD EPYC, Intel Xeon)."]}